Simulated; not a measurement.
{"formula": "Lu3ScO6", "space_group": "R-3", "property": "point defect", "of": {"defect": "interstitial O"}, "method": {"name": "r²SCAN supercell at one k-point, searched from several starting structures in PBEsol, corrected for its size, and set against HSE06's band edges", "program": "VASP 6.6.1, with our DFT code for the band edges and the permittivity, and pydefect 0.10.1 for the correction"}, "notes": ["Charges from +2 to −2 were calculated, in a supercell of 80 atoms whose images lie 10.8 Å apart. There, at one mean-value k-point, away from Γ, VASP relaxed 18 defect structures with PBEsol, and then, with r²SCAN, the best at each charge that the defect held. A relaxation stops, often at its first step in the second functional, once it is predicted to gain under 4 meV more in the first or 8 meV in the second, and that gain is counted. One that runs out of steps may have up to 50 meV left. The size correction (after Kumagai and Oba) uses a static permittivity of 11.4 to 13.1 by axis.", "Each charge's spin was chosen at a k-point that splits degenerate levels, and in PBEsol unless another came close there, so a higher one may be the true one. Only its likeliest places were calculated, so a lower one may have been missed. Only the nearest neighbours are listed, so longer bonds may be left out.", "The remaining notes are on the crystal's structure and ground state.", "The gap in r²SCAN is typically 20 to 30% too narrow, by our tests."], "caution": "Some of these results are doubtful; see the notes after them.", "values": {"stable_charges": null, "transition_levels": null, "formation_energy_with_fermi_level_at_valence_band_top_eV": null, "formation_energy_with_fermi_level_in_mid_gap_eV": null}, "structure": {"cell": {"a": 9.266, "c": 10.786}, "sites": [["Lu", "18f", 0.0411, 0.2666, 0.2062], ["Sc", "3a", 0, 0, 0], ["Sc", "3b", 0, 0, 0.5], ["O", "18f", 0.0258, 0.2112, 0.4024], ["O", "18f", 0.0279, 0.1865, 0.8771]], "relaxed_in": "r²SCAN", "starting_structure": "a guess, made by putting other elements into another crystal's structure, and relaxing or resizing it with learned potentials"}, "ground_state": {"method": "r²SCAN", "program": "our DFT code", "energy_above_hull_meV_per_atom": 0, "magnetic_order": "none"}, "notes_on_the_results": {"notes": ["The band edges are HSE06's, by our DFT code, 6.0 eV apart. Aligned by the mean electrostatic potential, HSE06's valence-band top lies 0.88 eV below r²SCAN's, and its conduction-band bottom 0.29 eV above r²SCAN's, whose gap is 4.78 eV with the supercell's settings. Unless it is said below, a deep level stays put while those edges move, so its depth changes by that edge's shift.", "The defect's levels aren't settled, since r²SCAN puts Lu's 4f levels so high that they make much of the valence-band top, and would take a hole that belongs elsewhere.", "What follows is what came out all the same, and none of it is settled. As the Fermi level rises through the gap, the defect's charge goes from 0 to −2. (0/−2) lies 2.26 eV above the valence-band top and 3.69 eV below the conduction-band bottom. It takes more than one electron at once (negative U), and there the charge −1 lies 0.32 eV higher.", "At a charge of −2, it has 1 Sc at 2.06 Å, 3 Lu at 2.21 Å and 3 O at 2.51 Å. At a charge of 0, it has 1 O at 1.51 Å.", "At a charge of +2 it can rearrange, but the best such structure that was found misses being stable by 0.48 eV where it comes nearest: it has 1 O at 1.48 Å.", "Formation energy, not settled: 0.77 eV with the Fermi level in mid-gap (2.20 eV at the valence-band top and −5.18 eV at the conduction-band bottom), under the conditions of growth that favour the defect most, with a chemical potential, counted from the element at 0 K, of −1.10 eV for O, in equilibrium with O₂ gas at 1000 K and 1 bar. Under the conditions that favour it least, it costs 5.33 eV more. Where the energy is below zero, the defect would form until it had moved the Fermi level.", "At a charge of 0 the defect can capture an electron from the conduction-band bottom, which frees 3.37 eV. Its luminescence isn't settled, since its levels aren't, so these numbers are only for information. The atoms then rearrange, by 8.9 amu^½ Å in mass-weighted distance, and give 3.55 eV to phonons, which is more than that, so it gives off no light. Of that relaxation, 0.27 eV is the correction for the cell's size, mostly for the ions' polarisation beyond it. The motion and its forces are only those within the cell. An atom moves by 1.5 Å or more, so that distance is too long if a like site lies nearer. By the forces that set off that motion, the phonons' mean energy is 63 meV, and so the Huang–Rhys factor is 57. The two states' parabolas cross 0.00 eV up, which is the classical barrier to capture without light. Any error in HSE06's gap passes into these energies. This capture is at the level (0/−1), 2.58 eV above the valence-band top and 3.37 eV below the conduction-band bottom. That isn't among the levels above, since the state at a charge of −1 misses being stable by 0.32 eV where it comes nearest. In that state, with one unpaired electron and 81% of the atoms' spin on two O, it has 1 Sc at 2.15 Å, 3 Lu at 2.23 to 2.37 Å and 4 O at 2.23 to 2.60 Å."], "on_the_method": {"known_error": "This sort of defect wasn't checked systematically, but donors' levels deeper than 0.1 eV were 0.4 eV from measured ones on average, and anion vacancies' 0.6 eV; formation energies were 0.5 eV off for Schottky and Frenkel pairs, nearly all in halides, and a like calculation of neutral oxygen vacancies was 0.8 eV off."}}, "run_times": {"this_property": ["Our DFT code, r²SCAN single point (20 atoms, 54 k-points): 12 s on 4 vCPUs (AMD EPYC).", "Our DFT code, HSE06 single point (20 atoms, 3×3×3 k-mesh): 44 s on 16 vCPUs (AMD EPYC).", "Our DFT code, r²SCAN single point with band energies (20 atoms, 81 k-points, bands at 4 k-points): 15 s on 4 vCPUs (AMD EPYC).", "Our DFT code, r²SCAN DFPT Γ-point phonons, permittivity and Born charges with their ground state (20 atoms, 54 k-points, further k-points of its own for the field's response): 61 s on 16 vCPUs (AMD EPYC).", "pydefect, finite-size charge corrections, 17 runs: 2 to 3 s each on 4 vCPUs, summing to 36 s.", "Its runs, timed or not, include those on the perfect crystal, and any on an element, but not those behind its hull of competing phases."]}}